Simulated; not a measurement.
{"formula": "MnPt0.25Ir0.75", "space_group": "P4/mmm", "property": "random alloy", "of": {"alloy": "MnPt1-xIrx", "x": 0.75}, "method": {"name": "r²SCAN on a special quasirandom cell of 64 atoms, at 0 K and without the entropy of mixing", "program": "The DFT code, and icet 4.0 for the arrangement", "known_error": "We have no test on such alloys, and in our tests on eight alloys of two metals, the mixing energy missed the measured or fitted one by 17 meV per atom on average, and by 48 in Cu–Au."}, "notes": ["The cell's spins were started in the antiferromagnetic order that was found for MnIr. No other start was tried, so a lower state may exist, and a real alloy's spins may be disordered. The mixing energy is taken from each end member's own lowest state, which for MnPt is antiferromagnetic.", "In our tests on metals, r²SCAN made strong magnets' moments 14% too large on average, and gave moments to many that have no magnetic order, which can also shift a mixing energy.", "The distances are means over each shared site's 12 nearest atoms.", "The formation energy is relative to antiferromagnetic δ-Mn (lower in r²SCAN than its usual form), fcc Ir and fcc Pt.", "Our list of phases has no other structure of this formula, so none was compared."], "values": {"mixing_energy_meV_per_atom": 27.4, "interaction_parameter_eV_per_shared_site": 0.292, "formation_energy_eV_per_atom": -0.516, "net_spin_moment_μB_per_atom": 0.0, "mean_sizes_of_spin_moments_in_atomic_spheres_μB": {"Mn": 3.59}, "density_g_per_cm3": 14.87, "volume_Å3_per_atom": 13.84, "volume_above_vegards_law_percent": 0.1, "mean_nearest_neighbour_distances_Å": {"Mn–Pt": 2.68, "Mn–Ir": 2.66, "Pt–Pt": 2.78, "Pt–Ir": 2.77, "Ir–Ir": 2.75}}, "structure": {"cell": {"a": 2.759, "c": 3.635}, "sites": [["Mn", "1a", 0, 0, 0], [{"Pt": 0.25, "Ir": 0.75}, "1d", 0.5, 0.5, 0.5]], "relaxed_in": "r²SCAN", "starting_structure": "one between the relaxed MnPt and MnIr, both begun in the structure of MnPt, which is a measured one from the Crystallography Open Database"}, "ground_state": {"method": "r²SCAN", "program": "dft", "energy_above_hull_meV_per_atom": 27}, "notes_on_the_results": {"notes": ["The mixing energy takes the end members on the cell's own k-points, and would be 27.2 meV per atom with them on their usual meshes. In our tests on small cells of metals, the k-points left errors of up to 4 meV per atom in the mixing energy.", "The structure is the supercell's average, in MnPt's symmetry, and the atoms lie up to 0.04 Å from its sites. A learned potential took the relaxation's first steps, and DFT finished it."]}, "run_times": {"this_property": ["r²SCAN single point, 48 runs (spin-polarised): from 4 s (2 atoms, 360 k-points) to 19 s (4 atoms, 1,296 k-points, light settings) on 4 vCPUs, summing to 8.1 min.", "r²SCAN single point, 2 runs (8 atoms, spin-polarised, light settings): 15 s (648 k-points) and 44 s (800 k-points) on 16 vCPUs (AMD EPYC).", "r²SCAN single point (64 atoms, 5×5×5 k-mesh, spin-polarised): 86 min on 32 vCPUs (AMD EPYC).", "r²SCAN relaxation, 13 runs (spin-polarised): from 8 s (2 atoms, 1,152 k-points, 3 steps) to 2.0 min (4 atoms, 686 k-points, 12 steps) on 4 vCPUs, summing to 9.2 min.", "r²SCAN relaxation, 11 runs (spin-polarised): from 18 s (2 atoms, 6,656 k-points, 4 steps) to 4.7 h (64 atoms, 60 k-points, 5 steps) on 16 vCPUs, summing to 4.9 h.", "r²SCAN single point with band energies, 2 runs (4 atoms, spin-polarised): 9 s (3,528 k-points, bands at 328 k-points) and 13 s (3,744 k-points, bands at 354 k-points) on 16 vCPUs (AMD EPYC).", "r²SCAN single point with density of states (4 atoms, 2,304 k-points, spin-polarised): 19 s on 4 vCPUs (AMD EPYC).", "r²SCAN+SOC single point with density of states (4 atoms, 2,304 k-points): 57 s on 16 vCPUs (AMD EPYC).", "The learned potential PET-OMat, first guess at the structure, which DFT may not use (2 atoms): 11 s on 4 vCPUs (Intel Xeon).", "The learned potential PET-OMat, relaxations of the shaken end members, with the choice of their supercell (64 atoms): 17 s on 4 vCPUs (AMD EPYC).", "icet and the learned potential PET-OMat, search for a special quasirandom structure, and its relaxation to start DFT from (64 atoms): 30 s on 4 vCPUs (AMD EPYC).", "Together these used 125 vCPU-hours.", "Of these, the runs added for a random alloy's supercell (methods run: r²SCAN, a learned potential) used 125 vCPU-hours.", "A calculation may also rest on runs that weren't added for it.", "Its runs, timed or not, include those on its pure end members."]}}